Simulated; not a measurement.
{"property": "XPS core-level shifts at a defect", "host": "4H-SiC", "formula": "SiC", "space_group": "P6_3mc", "defect": "O on a site of C next to O on a site of C", "symbol": "O_C–O_C(+2)", "charge": 2, "series": ["Core-level shifts of O in 4H-SiC", "Core-level shifts of the host's atoms around a guest on a site of C next to O on a site of C in 4H-SiC"], "method": "Every value is calculated by DFT, and not measured, in the plane-wave PAW program VASP 6.6.1. The cell has 160 sites, on a lattice from r²SCAN in our DFT code, with one mean-value k-point, a cutoff of 410 eV and the PAW files C, O and Si_GW. The start is the lowest state of this charge in an earlier search of many sites, shapes and spins, in r²SCAN and HSE06. Its relaxation is in the meta-GGA r²SCAN, as a closed shell. That state's bonds, charges and core levels are used to choose at most three atoms, within 5.5 Å of the defect. On that structure, r²SCAN, the screened hybrid HSE06 and the GGA PBEsol give each one's binding energy as the difference of two total energies (ΔSCF), without and with a whole core hole. Its electron leaves the cell, the valence electrons relax, and the atoms and the other core electrons are held. The hole has no spin, and there is no spin–orbit coupling. Such an energy holds a constant of the PAW file, so only its shift is given, from a reference in the same supercell. Our own code aligns each cell with the perfect one by its far atoms' core levels, and takes out the potential of a charged defect's images, as Kumagai and Oba's point charges (Phys. Rev. B 89, 195205) in the crystal's calculated static permittivity. Bader charges are from critic2, with the smooth valence density summed in the whole density's basins, so they can differ from all-electron ones. The warm-ups start from neutral atoms' density, which in a charged cell draws a harmless warning from VASP's mixer (BRMIX).", "definitions": "A positive shift is to a higher binding energy. It's that between two peaks of one sample, with one Fermi level, in the limit of few defects. A defect that moves the Fermi level also moves all the peaks together, which isn't counted. A charged defect's own potential is counted, with no screening by free carriers or by a nearby defect of the other sign. The initial-state part is from the Kohn–Sham core level in the ground state, and the screening part is the rest, which is negative where the electrons screen the hole better than at the reference. The final state is the one that an SCF with a closed shell reached, and there are no satellites, widths or intensities. Few atoms lie beside a dilute defect, so a shift doesn't show that its peak could be seen. A small v is a vacancy.", "lab_check": "This method missed its lab check, whose mark was a mean miss of 25%. On 36 shifts of a host's atom with one or two known bonds changed, r²SCAN's mean miss was 0.63 eV, or 56% of the measured shifts' mean size (59% in HSE06 and 52% in PBEsol). Of the 34 that were measured at 0.3 eV or more, it gave 33 the right sign and 1 almost no shift, but it gave the smaller shift of Si–H in silicon the wrong sign. All are lines of O, C, Si, Ge or As, so no metal's line was checked, and none was measured at a lone defect in a bulk crystal. They are of the same bond at a surface, at an interface or in a film, where its strain, screening and charge differ. Our shift was too large in 13 of the 14 where our defect was charged (mostly O–H), and too small in 15 of the 22 where it was neutral. On 6 shifts between two forms of a guest, mostly in heavily doped or implanted samples, r²SCAN's mean miss was 2.55 eV (89%), with every sign right. Most of that miss is from two shifts in SiO₂ between forms of opposite charge, which it made about 2.5 times too large.", "known_error": "In our tests in r²SCAN, a cell about twice as large moved 35 shifts at 16 charged defects by a mean 0.02 eV (1.5% of their mean size) and at most 0.08, and 12 shifts at 6 neutral ones by a mean 0.04 eV (6%) and at most 0.15, at a deep defect in silicon. A cutoff of 600 eV with harder PAW files for the light elements moved 20 shifts by a mean 0.01 eV (0.7%). Like atoms' core levels in the perfect cells differ by up to 0.04 eV, and mostly by under 0.01, so a shift of under 0.1 eV means little. Searching 61 defects again, with three times the random moves, found a lower state at 7 of their 183 stable charges (4%).", "notes": ["In our tests on a few gas molecules, the frozen core of this PAW file for Si made Si 2p shifts about 10% larger than all-electron ΔSCF's in PySCF with bonds to F or Cl, and about 20% with bonds to O."], "lines": [{"line": "O 1s", "atom": "O1", "which": "the defect's own O", "neighbours_in_r²SCAN": "3 Si at 1.85 to 1.86 Å", "Bader_charge_in_r²SCAN_e": -1.66, "against": "the line of O_C(+2) in the same crystal", "shift_eV": {"r²SCAN": -0.38, "HSE06": -0.39, "PBEsol": -0.36}, "agreement_between_methods": "The three methods agree on the sign. They span 0.03 eV, or 8% of their mean size.", "parts_in_r²SCAN_eV": {"initial_state": -0.87, "screening": 0.49}, "alignment_and_images_included_in_r²SCAN_eV": -0.01, "reference_sites_in_r²SCAN": [{"neighbours": "4 Si at 2.00 to 2.02 Å", "Bader_charge_e": -1.66}]}, {"line": "O 1s", "atom": "O2", "which": "the defect's own O", "neighbours_in_r²SCAN": "3 Si at 1.80 to 1.83 Å", "Bader_charge_in_r²SCAN_e": -1.7, "against": "the line of O_C(+2) in the same crystal", "shift_eV": {"r²SCAN": -0.59, "HSE06": -0.6, "PBEsol": -0.54}, "agreement_between_methods": "The three methods agree on the sign. They span 0.06 eV, or 10% of their mean size.", "parts_in_r²SCAN_eV": {"initial_state": -1.07, "screening": 0.48}, "alignment_and_images_included_in_r²SCAN_eV": -0.01, "reference_sites_in_r²SCAN": [{"neighbours": "4 Si at 2.00 to 2.02 Å", "Bader_charge_e": -1.66}]}, {"line": "Si 2p", "atom": "Si3", "which": "the Si whose bonds the defect changes most, or one of several such, which is on or near a site of its own, 1.8 Å from the nearest part of the defect", "neighbours_in_r²SCAN": "1 O at 1.80 Å, 2 C at 1.86 Å and 1 Si at 2.37 Å", "Bader_charge_in_r²SCAN_e": 2.02, "against": "the line of Si on the same kind of site in the perfect crystal", "shift_eV": {"r²SCAN": 1.26, "HSE06": 1.32, "PBEsol": 1.24}, "shift_from_the_mean_line_of_all_its_sites_eV": {"r²SCAN": 1.24, "HSE06": 1.3, "PBEsol": 1.22}, "agreement_between_methods": "The three methods agree on the sign. They span 0.08 eV, or 6% of their mean size.", "parts_in_r²SCAN_eV": {"initial_state": 1.41, "screening": -0.15}, "alignment_and_images_included_in_r²SCAN_eV": 0.65, "reference_sites_in_r²SCAN": [{"is_this_atom's": true, "share": 0.5, "neighbours": "4 C at 1.88 to 1.89 Å", "Bader_charge_e": 2.74, "shift_from_the_mean_eV": -0.02}, {"share": 0.5, "neighbours": "4 C at 1.89 to 1.90 Å", "Bader_charge_e": 2.73, "shift_from_the_mean_eV": 0.02}]}], "structure_in_r²SCAN": {"shape": "One O lies 0.33 Å from a 4-fold site of C, with 3 Si at 1.85 to 1.86 Å. One O lies 0.71 Å from a 4-fold site of C, with 3 Si at 1.80 to 1.83 Å. Those two atoms are 2.82 Å apart. Of the host's other atoms, these have drawn together: Si–Si from 3.08 to 2.37 Å. The site of C that holds O is of kind 1 of 2, which has 4 Si at 1.88 to 1.90 Å in the perfect crystal. The site of C that holds O is of kind 1 of 2, which has 4 Si at 1.88 to 1.90 Å in the perfect crystal.", "largest_force_eV_per_Å": 0.03, "triplet_above_the_closed_shell_at_this_structure_and_k_point_eV": 2.42, "nearest_and_most_shifted_atoms": {"columns": "atom, x, y and z (Å from the defect's middle), Bader charge (e), and initial-state shift (eV; C 1s, O 1s and Si 2p) from its own site in the perfect crystal, or for one of the defect's own atoms from its reference", "rows": ["O1 1.403 -0.104 0.082 -1.66 -0.87", "O2 -1.403 0.104 -0.081 -1.70 -1.07", "Si3 -1.123 -1.339 0.956 +2.02 +1.41", "Si4 -1.842 -0.198 -1.801 +2.80 +1.56", "Si5 -1.852 1.642 0.798 +2.80 +1.66", "Si6 1.206 -0.235 -1.753 +2.80 +1.65", "Si7 2.752 -1.145 0.814 +2.80 +1.58", "Si8 1.208 1.595 0.814 +2.80 +1.70", "C9 -0.321 2.452 0.184 -2.72 +0.91", "C10 -1.907 1.550 -2.346 -2.74 +0.73", "C11 -0.337 -1.140 -2.298 -2.72 +1.00", "Si12 -3.492 -1.392 0.991 +2.13 +0.33", "C13 4.244 -0.259 0.193 -2.73 +0.68", "C14 2.723 2.417 0.188 -2.73 +0.71", "C15 1.169 1.525 -2.314 -2.73 +0.86", "C16 2.705 -1.146 -2.314 -2.73 +0.78", "C17 -1.934 1.476 2.655 -2.71 +1.02", "C18 -0.469 -2.908 0.188 -2.71 +1.04"]}, "references": {"O_C(+2)": "One O lies on a 4-fold site of C, with 4 Si at 2.00 to 2.02 Å. The site of C that holds O is of kind 1 of 2, which has 4 Si at 1.88 to 1.90 Å in the perfect crystal."}, "primitive_cell_Å": ["3.0779 0.0000 0.0000", "-1.5390 2.6655 0.0000", "0.0000 0.0000 10.0772"], "supercell_matrix": [[0, 4, 0], [2, -1, -1], [-5, -2, 0]], "nearest_image_Å": 12.3}, "run_times": ["r²SCAN relaxation in VASP, with core levels and a triplet's single point, 2 runs (160 atoms): 554 to 726 s each on 16 vCPUs (AMD EPYC, Intel Xeon).", "r²SCAN relaxation of the perfect cell in VASP, with core levels and Bader charges (160 atoms): 369 s on 16 vCPUs (AMD EPYC).", "r²SCAN single point in VASP, and its Bader charges in critic2, 3 runs (160 atoms): 158 to 310 s each on 16 vCPUs (AMD EPYC).", "r²SCAN single points without a core hole and with each, in VASP, from a semilocal warm-up, 4 runs (160 atoms): 379 to 752 s each on 16 vCPUs (AMD EPYC).", "HSE06 single point without a core hole, in VASP, from a semilocal warm-up, 3 runs (160 atoms): 591 to 713 s each on 16 vCPUs (AMD EPYC).", "HSE06 single point with a core hole, in VASP, from a semilocal warm-up, 8 runs (160 atoms): 397 to 794 s each on 16 vCPUs (AMD EPYC, Intel Xeon).", "PBEsol single points without a core hole and with each, in VASP, from a semilocal warm-up, 4 runs (160 atoms): 113 to 249 s each on 16 vCPUs (AMD EPYC).", "PBEsol single point without a core hole, in VASP, from a semilocal warm-up (160 atoms): 72 s on 16 vCPUs (AMD EPYC)."]}